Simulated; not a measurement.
{"formula": "MoMn4Ir", "space_group": "F-43m", "property": "Bader charges", "method": {"name": "r²SCAN, with Bader's analysis of the density", "program": "our DFT code", "known_error": "In our tests on over 100 crystals, our DFT code's and VASP's mean charges of an element differed by 0.01 e in the median, and by about 0.3 e at most, in perchlorates, where our DFT code's match a calculation with all the electrons."}, "notes": ["A Bader charge is not an oxidation state: in a salt it's usually smaller, and in an alloy it also counts how the atoms share the space.", "Our own script averages the atoms' charges, and gives any maximum of the density on a bond between two like atoms of a non-metal or metalloid to those atoms.", "Electrons between the atoms, as in an electride, count as an atom's unless the density has a maximum there.", "The values leave out spin–orbit coupling.", "The remaining notes are on the crystal's structure and ground state.", "r²SCAN can give a metal moments that are too large, or that the real one lacks, and can choose the wrong order."], "caution": "The crystal's structure or ground state is in some doubt; see the notes after the results.", "structure": {"cell": {"a": 6.738}, "sites": [["Mo", "4a", 0, 0, 0], ["Mn", "16e", 0.6244, 0.6244, 0.6244], ["Ir", "4c", 0.25, 0.25, 0.25]], "relaxed_in": "r²SCAN", "starting_structure": "a calculated one from the Alexandria database"}, "values": {"mean_charges_e": {"Mo": 0.53, "Mn": 0.16, "Ir": -1.18}, "mean_basin_volumes_Å3": {"Mo": 14.7, "Mn": 10.6, "Ir": 19.3}}, "ground_state": {"method": "r²SCAN", "program": "our DFT code", "energy_above_hull_meV_per_atom": 284, "magnetic_order": "antiferromagnetic"}, "notes_on_the_results": {"notes": ["The remaining notes are on the crystal's structure and ground state.", "In its magnetic order, a distortion strains the crystal by up to 1.2% and shifts atoms by up to 0.01 Å, which is averaged out in the structure that is given."]}, "run_times": {"this_property": ["Our DFT code, r²SCAN single point with Bader charges (6 atoms, 12×12×12 k-mesh, spin-polarised): 42 s on 16 vCPUs (AMD EPYC)."]}}